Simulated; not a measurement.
{"formula": "C16H12Cl2O3", "space_group": "Cc", "property": "band gap", "method": {"name": "HSE06, without phonons or spin–orbit coupling, but for the values that name the coupling", "program": "dft", "known_error": "In our tests on crystals of molecules or rare-gas atoms, HSE06's gap was 2 to 4.6 eV narrower than our G₀W₀'s and 3.8 narrower than one measured band gap, though 0.3 above one edge of absorption."}, "notes": ["HSE06's band edges were sought on its k-mesh, at points where the ground state's bands lie at or near their edges, and where its own levels pointed to a narrower gap. So a place that symmetry doesn't fix is usually taken from those bands, and is only rough.", "Coordinates of k are in the reciprocal axes of the conventional cell."], "structure": {"cell": {"a": 34.512, "b": 7.086, "c": 5.54, "beta": 97.21}, "sites": [["C", "4a", 0, 0.1685, 0], ["C", "4a", 0.0165, 0.3298, 0.5674], ["C", "4a", 0.0386, 0.1854, 0.9575], ["C", "4a", 0.0463, 0.2661, 0.7397], ["C", "4a", 0.2058, 0.2616, 0.2145], ["C", "4a", 0.214, 0.1808, -0.0028], ["C", "4a", 0.2354, 0.3308, 0.3848], ["C", "4a", 0.2525, 0.1712, 0.952], ["C", "4a", 0.2739, 0.3179, 0.3382], ["C", "4a", 0.2828, 0.24, 0.1203], ["C", "4a", 0.3235, 0.2334, 0.0589], ["C", "4a", 0.356, 0.2933, 0.2519], ["C", "4a", 0.3957, 0.2358, 0.1885], ["C", "4a", 0.4287, 0.3007, 0.3816], ["C", "4a", 0.4693, 0.27, 0.329], ["C", "4a", 0.478, 0.1894, 0.1115], ["H", "4a", 0.0233, 0.3928, 0.4002], ["H", "4a", 0.0623, 0.137, 0.0897], ["H", "4a", 0.1904, 0.1277, 0.8673], ["H", "4a", 0.2283, 0.393, 0.5519], ["H", "4a", 0.2598, 0.1096, 0.7846], ["H", "4a", 0.2967, 0.3681, 0.4748], ["H", "4a", 0.3515, 0.235, 0.4291], ["H", "4a", 0.3549, 0.4476, 0.2709], ["H", "4a", 0.3891, 0.0198, 0.8045], ["H", "4a", 0.4005, 0.297, 0.0135], ["H", "4a", 0.4551, 0.141, -0.0259], ["H", "4a", 0.493, 0.3949, 0.6668], ["O", "4a", 0.33, 0.1859, 0.8553], ["O", "4a", 0.3982, 0.036, 0.1611], ["O", "4a", 0.4218, 0.3723, 0.5719], ["Cl", "4a", 0.0941, 0.2875, 0.6781], ["Cl", "4a", 0.1582, 0.2756, 0.2776]], "relaxed_in": "r²SCAN+rVV10", "starting_structure": "a measured one from the Crystallography Open Database"}, "values": {"band_gap_eV": 4.06, "gap_type": "indirect, but nearly direct", "valence_top_at": "Γ", "conduction_bottom_at": "near k = (0.67, 0, −0.38)", "least_direct_gap_eV": 4.08, "least_direct_gap_at": "near k = (0.33, 0, −0.33)", "band_gap_with_spin_orbit_eV": 4.06}, "ground_state": {"method": "r²SCAN+rVV10", "program": "dft", "energy_above_hull_meV_per_atom": 236, "band_gap_eV": 2.89, "magnetic_order": "none"}, "notes_on_the_results": {"notes": ["Spin–orbit coupling doesn't change the gap in r²SCAN on this structure, and so is taken not to change HSE06's.", "The remaining notes are on the crystal's structure and ground state.", "Its volume ends 7% smaller than in the measured structure from which it began. The calculation leaves out thermal and zero-point expansion."]}, "run_times": {"this_property": ["HSE06 single point with band energies (66 atoms, 20 k-points, bands at 6 k-points): 95 s on 32 vCPUs (Intel Xeon).", "r²SCAN single point, 2 runs (66 atoms): 11 s (20 k-points) and 21 s (72 k-points) on 16 vCPUs (AMD EPYC).", "r²SCAN single point with band energies, 2 runs (66 atoms, 20 k-points): 22 s (bands at 27 k-points) and 23 s (bands at 38 k-points) on 16 vCPUs (AMD EPYC).", "r²SCAN+SOC single point with band energies (66 atoms, 20 k-points, with a search for the band edges over many further k-points): 95 s on 16 vCPUs (AMD EPYC).", "Together these used 97 vCPU-minutes.", "Of these, the runs added for a study of the band edges with spin–orbit coupling (methods run: r²SCAN, r²SCAN+SOC) used 46 vCPU-minutes.", "A calculation may also rest on runs that weren't added for it."]}}